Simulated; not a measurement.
{"formula": "Co2MnS4", "space_group": "Imma", "property": "band gap", "method": {"name": "HSE06, without phonons or spin–orbit coupling", "program": "dft", "known_error": "In our tests HSE06 and r²SCAN disagreed on which magnets are half-metals, as on Co₂MnSi and Co₂FeSi, and we have no test of one spin's gap against measurement."}, "notes": ["HSE06 exaggerates a metal's splitting of the spins, and can make a half-metal of one that really has no such gap, or no moments.", "The calculation keeps the crystal's symmetry, so it could miss a gap that needs orbitals or charges to order, or atoms to pair.", "The remaining notes are on the crystal's structure and ground state.", "Without a U, r²SCAN can turn an insulating sulfide or selenide with moments into a metal, as r²SCAN did GaV₄S₈ in our tests, though most such metals had no gap in HSE06 either.", "r²SCAN can give a metal moments that are too large, or that the real one lacks, and can choose the wrong order."], "values": {"band_gap_eV": 0.0, "gap_of_one_spin_eV": 1.28}, "structure": {"cell": {"a": 6.788, "b": 6.835, "c": 9.631}, "sites": [["Co", "4a", 0, 0, 0], ["Co", "4e", 0, 0.25, 0.6269], ["Mn", "4c", 0.25, 0.25, 0.25], ["S", "8h", 0, 0.0087, 0.2367], ["S", "8i", 0.2253, 0.25, 0.0033]], "relaxed_in": "r²SCAN", "starting_structure": "a calculated one from the Alexandria database"}, "ground_state": {"method": "r²SCAN", "program": "dft", "energy_above_hull_meV_per_atom": 35, "band_gap_eV": 0.0, "magnetic_order": "ferrimagnetic"}, "notes_on_the_results": {"notes": ["The valence and conduction bands overlap, by at least 0.54 eV.", "It is a half-metal in HSE06: the minority spin has a gap of 1.28 eV, with the Fermi level about 0.5 eV above the gap's lower edge.", "In r²SCAN it is a half-metal too.", "The remaining notes are on the crystal's structure and ground state.", "Another structure of this formula, one built by analogy with a form of NiCo₂S₄, in space group Fd-3m, lies 23 meV per atom below the crystal."]}, "run_times": {"this_property": ["HSE06 single point with band energies, 2 runs (14 atoms, 4×4×4 k-mesh, bands at 9 k-points, spin-polarised): 79 to 93 s each on 16 vCPUs (AMD EPYC).", "PBEsol+U single point, 6 runs (14 atoms, 16 k-points, spin-polarised): 8 to 14 s each on 4 vCPUs (AMD EPYC), summing to 66 s.", "PBEsol+U search for the lowest filling of the orbitals (14 atoms, 16 k-points, spin-polarised, light settings): 39 s on 4 vCPUs (AMD EPYC).", "Together these used 53 vCPU-minutes."]}}